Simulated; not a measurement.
{"formula": "TaNi3", "space_group": "P2_1/m", "property": "a structure, formation energy and energy above competing phases from up to four learned potentials", "method": {"name": "a look by learned potentials, starting from the crystal as relaxed in r²SCAN", "program": "UPET 0.3.1; MACE 0.3.16; ASE 3.30", "run_in": "the learned potential PET-OMATPES", "as_run": ["Learned potentials relaxed the crystal again, with its symmetry kept, so the structure and all values here come from their relaxations and not from DFT's. They give no moments and no gap. This is PET-OMATPES's structure."], "in_general": "Up to four learned potentials, and not DFT, relax the crystal, its elements and its likeliest competing phases: PET-MAD 1.6 and PET-OMATPES, which learned r²SCAN, and PET-OMat and MACE-MPA-0, which learned PBE. The first that suits it gives the values. None has dispersion or tells magnetic orders apart. For nine in ten dense, nonmagnetic crystals, volume was within 1% of r²SCAN's, and energy above competing phases within 25 meV per atom. ASE relaxes each structure, and our own scripts compare their energies. A gas is taken as a solid, with a fixed correction to r²SCAN's gas in the potentials that learned that functional."}, "notes": ["potential | learned from | space group | volume (Å³ per atom) | formation energy (eV per atom) | height above the lowest mixture (meV per atom) | height above the formula's lowest other listed structure (meV per atom)", "Fixed settings of the potentials' relaxations of a crystal and its competing phases, unless a run says otherwise: BFGS moves the atoms and the cell together, in steps of up to 0.15 Å, until the forces are under 0.003 eV/Å or ten energies in a row lie within 0.04 meV per atom. It stops after 300 steps, or fewer in a cell of over 20 atoms, and has then settled only if its energy moved by under 2 meV per atom in the last fifth of those steps."], "values": {"volume_in_a_learned_potential_at_its_own_relaxed_structure_in_Å³_per_atom": 12.02, "formation_energy_in_a_learned_potential_at_its_own_relaxed_structures_in_eV_per_atom": -0.332, "energy_above_competing_phases_in_a_learned_potential_at_its_own_relaxed_structures_in_meV_per_atom": -60}, "structure": {"cell": {"a": 4.5, "b": 5.073, "c": 8.562, "beta": 100.86}, "sites": [["Ta", "2e", 0.1122, 0.25, 0.3782], ["Ta", "2e", 0.2896, 0.25, 0.8725], ["Ni", "2e", 0.7013, 0.25, 0.1266], ["Ni", "2e", 0.8661, 0.25, 0.6238], ["Ni", "4f", 0.2053, 0.0013, 0.1233], ["Ni", "4f", 0.3864, 0.5026, 0.6268]], "relaxed_in": "r²SCAN", "starting_structure": "a calculated one from the Materials Project"}, "notes_on_the_results": {"notes": ["Learned potentials relaxed the crystal again, with its symmetry kept, so the structure and all values here come from their relaxations and not from DFT's. They give no moments and no gap. This is PET-OMATPES's structure.", "Relaxed TaNi₃: space group P2_1/m, 16 atoms in the primitive cell, 12.02 Å³ per atom, 12.33 g/cm³", "{\"group\": \"P2_1/m\", \"cell\": {\"a\": 4.502, \"b\": 5.084, \"c\": 8.55, \"beta\": 100.64}, \"sites\": [[\"Ta\", \"2e\", 0.1112, 0.25, 0.3779], [\"Ta\", \"2e\", 0.2904, 0.25, 0.8724], [\"Ni\", \"2e\", 0.7027, 0.25, 0.126], [\"Ni\", \"2e\", 0.8659, 0.25, 0.6248], [\"Ni\", \"4f\", 0.205, 0.0014, 0.1231], [\"Ni\", \"4f\", 0.3868, 0.503, 0.6265]]}", "Neighbours: Ta1 has 12 Ni at 2.54 to 2.62 Å [anticuboctahedron]. Ta2 has 12 Ni at 2.54 to 2.60 Å [cuboctahedron]. Ni1 has 4 Ta (2 at 2.54, 1 at 2.56 and 1 at 2.58 Å) and 8 Ni at 2.56 to 2.59 Å [cuboctahedron]. Ni2 has 8 Ni at 2.51 to 2.67 Å and 4 Ta (2 at 2.54, 1 at 2.56 and 1 at 2.58 Å) [anticuboctahedron]. Ni3 has 8 Ni at 2.53 to 2.59 Å and 4 Ta (2 at 2.58, 1 at 2.60 and 1 at 2.62 Å) [cuboctahedron]. Ni4 has 8 Ni at 2.51 to 2.67 Å and 4 Ta at 2.56 to 2.60 Å [anticuboctahedron]. The shortest Ta–Ta distance is 3.55 Å.", "PET-OMATPES | r²SCAN | P2_1/m | 12.02 | −0.332 | −60 | 0", "PET-OMat | PBE | P2_1/m | 12.30 | −0.357 | −61 | 4", "MACE-MPA-0 | PBE | P2_1/m | 12.43 | −0.359 | −53 | 1", "Each potential's energies are on its own scale. It relaxed the elements too, and the listed phases that were likeliest to compete: 5 compounds of other formulas and 2 other structures of this formula. In PET-OMATPES the energy above these competing phases is −60 meV per atom, which is the height above the mixture. The crystal lies within 5 meV per atom of the lowest other listed structure in that potential, which counts as a tie.", "PET-MAD is left out, since it learned from calculations without spin. Given the above, the following numbers count as no result, and can be far off. PET-MAD gave a volume of 12.01 Å³ per atom, a formation energy of −0.423 eV per atom, a height of −57 meV per atom above the lowest mixture and a height of 3 meV per atom above the formula's lowest other listed structure.", "In PET-OMATPES and PET-MAD, the lowest mixture is 50% Ta₃Ni₇ (from OQMD, space group P-1) and 50% TaNi₄ (from Alexandria, space group I4/m), by atoms. In PET-OMat and MACE-MPA-0, it is 62% Ta₃Ni₇ (from OQMD, space group P-1) and 38% TaNi₅ (from Alexandria, space group Cmmm), by atoms. In PET-OMATPES and PET-MAD, the formula's lowest other listed structure is TaNi₃ (from the Materials Project, space group I4/mmm). In PET-OMat and MACE-MPA-0, it is TaNi₃ (from the Materials Project, space group Pmmn).", "Relaxing the crystal took 9 steps in PET-OMATPES (from PET-OMat's result), 9 steps in PET-OMat and 11 steps in MACE-MPA-0."]}, "run_times": {"this_calculation": ["The learned potentials MACE-MPA-0, PET-MAD, PET-OMat and PET-OMATPES, relaxation in each, 12 runs: from 11 s (1 atom) to 44 s (20 atoms) on 4 vCPUs, summing to 5.0 min."]}}